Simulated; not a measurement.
{"formula": "Mo3Al2C", "space_group": "P4_132", "property": "vacancy", "of": {"defect": "C vacancy", "charge": 0}, "method": {"name": "r²SCAN supercell, relaxed in a fixed cell", "program": "dft", "known_error": "In 25 pure metals the vacancy's energy was 0.3 eV from the measured one on average and up to 1.1 eV off; no alloy or metallic compound was checked, and of magnetic compounds only two oxides, whose O vacancies were 0.3 and 0.9 eV too high."}, "notes": ["It is in a supercell of 48 atoms that repeats every 9.7 Å.", "In the compound the chemical potential of C is at most its element's, and wherever it is lower, the vacancy costs less by as much."], "values": {"formation_energy_with_its_atom_put_in_its_element_eV": 0.76, "the_same_with_no_atom_moved_eV": 1.0, "element_as": "graphite (space group P6_3/mmc)", "change_of_net_moment_muB": 0.0}, "structure": {"cell": {"a": 6.853}, "sites": [["Mo", "12d", 0.125, 0.2015, 0.4515], ["Al", "8c", 0.0668, 0.0668, 0.0668], ["C", "4a", 0.375, 0.375, 0.375]], "relaxed_in": "r²SCAN", "starting_structure": "a calculated one from the Materials Project"}, "ground_state": {"method": "r²SCAN", "program": "dft", "energy_above_hull_meV_per_atom": 61, "magnetic_order": "none"}, "notes_on_the_results": {"notes": ["Relaxing moves the nearest atoms: 6 Mo by 0.08 Å inwards on average.", "A learned potential (PET-OMat) gave DFT its first guess, and found no other low minimum by pushing the atoms around this vacancy."]}, "run_times": {"this_property": ["The learned potential PET-OMat, relaxations of a supercell with a vacancy (47 atoms, 1 defect position): 33 s on 16 vCPUs (AMD EPYC).", "r²SCAN relaxation in a fixed cell, 2 runs (3×3×3 k-mesh, 5 steps): 18 s (48 atoms) and 27 s (47 atoms) on 16 vCPUs (AMD EPYC).", "r²SCAN single point, 3 runs (47 atoms): from 25 s (3×3×3 k-mesh, spin-polarised) to 57 s (6×6×6 k-mesh) on 16 vCPUs (AMD EPYC), summing to 1.9 min.", "r²SCAN single point, 3 runs: from 6 s (24 atoms, 54 k-points) to 39 s (47 atoms, 3×3×3 k-mesh) on 4 vCPUs, summing to 80 s.", "Together these used 56 vCPU-minutes.", "Its runs, timed or not, include those on the perfect crystal, but not any shared ones behind its element's energy."]}}